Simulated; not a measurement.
{"property": "XPS core-level shifts at a defect", "host": "wurtzite GaN", "formula": "GaN", "space_group": "P6_3mc", "defect": "an interstitial Be", "symbol": "Be_i(+2)", "charge": 2, "series": ["Core-level shifts of Be in wurtzite GaN", "Core-level shifts of the host's atoms around an interstitial guest in wurtzite GaN"], "method": "Every value is calculated by DFT, and not measured, in the plane-wave PAW program VASP 6.6.1. The cell has 156 sites, on a lattice from r²SCAN in our DFT code, with one mean-value k-point, a cutoff of 410 eV, a finer grid for the density than usual and the PAW files Be_GW, Ga_d_GW and N. The start is the lowest state of this charge in an earlier search of many sites, shapes and spins, in r²SCAN and HSE06. Its relaxation is in the meta-GGA r²SCAN, as a closed shell. That state's bonds, charges and core levels are used to choose at most three atoms, within 5.5 Å of the defect. On that structure, r²SCAN, the screened hybrid HSE06 and the GGA PBEsol give each one's binding energy as the difference of two total energies (ΔSCF), without and with a whole core hole. Its electron leaves the cell, the valence electrons relax, and the atoms and the other core electrons are held. The hole has no spin, and there is no spin–orbit coupling. Such an energy holds a constant of the PAW file, so only its shift is given, from a reference in the same supercell. Our own code aligns each cell with the perfect one by its far atoms' core levels, and takes out the potential of a charged defect's images, as Kumagai and Oba's point charges (Phys. Rev. B 89, 195205) in the crystal's calculated static permittivity. Bader charges are from critic2, with the smooth valence density summed in the whole density's basins, so they can differ from all-electron ones. The warm-ups start from neutral atoms' density, which in a charged cell draws a harmless warning from VASP's mixer (BRMIX).", "definitions": "A positive shift is to a higher binding energy. It's that between two peaks of one sample, with one Fermi level, in the limit of few defects. A defect that moves the Fermi level also moves all the peaks together, which isn't counted. A charged defect's own potential is counted, with no screening by free carriers or by a nearby defect of the other sign. The initial-state part is from the Kohn–Sham core level in the ground state, and the screening part is the rest, which is negative where the electrons screen the hole better than at the reference. The final state is the one that an SCF with a closed shell reached, and there are no satellites, widths or intensities. Few atoms lie beside a dilute defect, so a shift doesn't show that its peak could be seen. A small v is a vacancy.", "lab_check": "This method missed its lab check, whose mark was a mean miss of 25%. On 36 shifts of a host's atom with one or two known bonds changed, r²SCAN's mean miss was 0.63 eV, or 56% of the measured shifts' mean size (59% in HSE06 and 52% in PBEsol). Of the 34 that were measured at 0.3 eV or more, it gave 33 the right sign and 1 almost no shift, but it gave the smaller shift of Si–H in silicon the wrong sign. All are lines of O, C, Si, Ge or As, so no metal's line was checked, and none was measured at a lone defect in a bulk crystal. They are of the same bond at a surface, at an interface or in a film, where its strain, screening and charge differ. Our shift was too large in 13 of the 14 where our defect was charged (mostly O–H), and too small in 15 of the 22 where it was neutral. On 6 shifts between two forms of a guest, mostly in heavily doped or implanted samples, r²SCAN's mean miss was 2.55 eV (89%), with every sign right. Most of that miss is from two shifts in SiO₂ between forms of opposite charge, which it made about 2.5 times too large.", "known_error": "In our tests in r²SCAN, a cell about twice as large moved 35 shifts at 16 charged defects by a mean 0.02 eV (1.5% of their mean size) and at most 0.08, and 12 shifts at 6 neutral ones by a mean 0.04 eV (6%) and at most 0.15, at a deep defect in silicon. A cutoff of 600 eV with harder PAW files for the light elements moved 20 shifts by a mean 0.01 eV (0.7%). Like atoms' core levels in the perfect cells differ by up to 0.04 eV, and mostly by under 0.01, so a shift of under 0.1 eV means little. Searching 61 defects again, with three times the random moves, found a lower state at 7 of their 183 stable charges (4%).", "notes": ["For Be 1s, r²SCAN's initial-state shifts are rough, and so are its screening parts. The whole shifts aren't affected."], "lines": [{"line": "Be 1s", "atom": "Be1", "which": "the defect's own Be", "neighbours_in_r²SCAN": "3 N at 1.68 Å and 6 Ga at 2.26 to 2.60 Å", "Bader_charge_in_r²SCAN_e": 1.68, "against": "the line of Be_Ga(-1) in the same crystal", "shift_eV": {"r²SCAN": 2.76, "HSE06": 2.86, "PBEsol": 2.67}, "agreement_between_methods": "The three methods agree on the sign. They span 0.19 eV, or 7% of their mean size.", "alignment_and_images_included_in_r²SCAN_eV": 1.09, "reference_sites_in_r²SCAN": [{"neighbours": "4 N at 1.82 to 1.83 Å", "Bader_charge_e": 1.71}]}, {"line": "N 1s", "atom": "N3", "which": "the N whose bonds the defect changes most, or one of several such, which is on or near a site of its own, 1.7 Å from the nearest part of the defect", "neighbours_in_r²SCAN": "1 Be at 1.68 Å and 4 Ga at 2.03 to 2.10 Å", "Bader_charge_in_r²SCAN_e": -1.84, "against": "the line of N in the perfect crystal", "shift_eV": {"r²SCAN": 1.39, "HSE06": 1.44, "PBEsol": 1.33}, "agreement_between_methods": "The three methods agree on the sign. They span 0.11 eV, or 8% of their mean size.", "parts_in_r²SCAN_eV": {"initial_state": 1.44, "screening": -0.05}, "alignment_and_images_included_in_r²SCAN_eV": 0.69, "reference_sites_in_r²SCAN": [{"neighbours": "4 Ga at 1.95 Å", "Bader_charge_e": -1.61}]}, {"line": "Ga 2p", "atom": "Ga5", "which": "the Ga whose bonds the defect changes most, or one of several such, which is on or near a site of its own, 2.3 Å from the nearest part of the defect", "neighbours_in_r²SCAN": "4 N at 1.87 to 2.03 Å and 1 Be at 2.26 Å", "Bader_charge_in_r²SCAN_e": 1.58, "against": "the line of Ga in the perfect crystal", "shift_eV": {"r²SCAN": 1.28, "HSE06": 1.31, "PBEsol": 1.25}, "agreement_between_methods": "The three methods agree on the sign. They span 0.06 eV, or 5% of their mean size.", "parts_in_r²SCAN_eV": {"initial_state": 1.35, "screening": -0.07}, "alignment_and_images_included_in_r²SCAN_eV": 0.68, "reference_sites_in_r²SCAN": [{"neighbours": "4 N at 1.95 Å", "Bader_charge_e": 1.61}]}], "structure_in_r²SCAN": {"shape": "One Be lies between the sites, with 3 N at 1.68 Å and 6 Ga at 2.26 to 2.60 Å.", "largest_force_eV_per_Å": 0.03, "triplet_above_the_closed_shell_at_this_structure_and_k_point_eV": 3.09, "nearest_and_most_shifted_atoms": {"columns": "atom, x, y and z (Å from the defect's middle), Bader charge (e), and initial-state shift (eV; Be 1s, Ga 2p and N 1s) from its own site in the perfect crystal, or for one of the defect's own atoms from its reference", "rows": ["N2 -1.440 -0.830 0.218 -1.84 +1.44", "N3 1.441 -0.830 0.220 -1.84 +1.44", "N4 0.001 1.664 0.220 -1.84 +1.44", "Ga5 0.003 -2.029 1.003 +1.58 +1.35", "Ga6 -1.758 1.018 1.003 +1.58 +1.35", "Ga7 1.759 1.017 1.004 +1.58 +1.34", "Ga8 1.616 -0.928 -1.812 +1.60 +1.00", "Ga9 -0.001 1.865 -1.813 +1.60 +1.00", "Ga10 -1.617 -0.931 -1.816 +1.60 +1.00", "N11 0.001 -1.841 -2.368 -1.61 +0.79", "N12 1.601 0.928 -2.367 -1.61 +0.79", "N13 -1.601 0.926 -2.370 -1.61 +0.79", "N14 0.003 -1.854 2.888 -1.60 +0.84", "N15 -1.605 0.932 2.888 -1.60 +0.84", "N16 1.610 0.932 2.889 -1.60 +0.84", "Ga17 3.173 -1.829 0.872 +1.62 +1.05", "Ga18 0.004 3.663 0.874 +1.62 +1.05"]}, "references": {"Be_Ga(-1)": "One Be lies on a 4-fold site of Ga, with 4 N at 1.82 to 1.83 Å."}, "primitive_cell_Å": ["3.1839 0.0000 0.0000", "-1.5920 2.7574 0.0000", "0.0000 0.0000 5.1846"], "supercell_matrix": [[3, -1, 1], [-2, -3, 2], [1, -2, -2]], "nearest_image_Å": 12.6}, "run_times": ["r²SCAN relaxation in VASP, with core levels and a triplet's single point, 2 runs (156 to 157 atoms): 938 to 1,068 s each on 16 vCPUs (AMD EPYC, Intel Xeon).", "r²SCAN relaxation of the perfect cell in VASP, with core levels (156 atoms): 701 s on 16 vCPUs (AMD EPYC).", "r²SCAN single point in VASP, and its Bader charges in critic2, 3 runs (156 to 157 atoms): 537 to 605 s each on 16 vCPUs (AMD EPYC).", "r²SCAN single points without a core hole and with each, in VASP, from a semilocal warm-up, 4 runs (156 to 157 atoms): 855 to 1,270 s each on 16 vCPUs (AMD EPYC, Intel Xeon).", "HSE06 single point without a core hole, in VASP, from a semilocal warm-up, 3 runs (156 to 157 atoms): 2,185 to 3,015 s each on 16 vCPUs (AMD EPYC, Intel Xeon).", "HSE06 single point with a core hole, in VASP, from a semilocal warm-up, 6 runs (156 to 157 atoms): 1,786 to 4,526 s each on 16 vCPUs (AMD EPYC, Intel Xeon).", "PBEsol single points without a core hole and with each, in VASP, from a semilocal warm-up, 4 runs (156 to 157 atoms): 486 to 1,054 s each on 16 vCPUs (AMD EPYC).", "PBEsol single point without a core hole, in VASP, from a semilocal warm-up (156 atoms): 181 s on 16 vCPUs (Intel Xeon)."]}